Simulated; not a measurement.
{"formula": "BiScO3", "space_group": "Pnma", "property": "orbital make-up of the electronic states", "method": {"name": "r²SCAN, with Löwdin's projections of the states", "program": "our DFT code", "known_error": "In our tests on 61 crystals, our DFT code and VASP agreed within 0.05 eV on a centre and 1 point on a share nine times in ten, but another choice of orbitals often changes a share by 10 to 60% of itself, and typically moves a centre by 0.1 eV, or by 0.3 for an early metal's d and 0.7 for a metal's p."}, "notes": ["Our DFT code projects the states on free atoms' orbitals, made orthogonal by Löwdin's method, and our own script averages over energy, so counts and shares are approximate.", "A shell's centre is the mean energy of the middle 80% of its filled states, over all its element's atoms, and its marks are the means around their 10% and 90% points. Its count includes its share of the bonds, so a formally empty shell has one too.", "What a shell has below the lowest energy that is counted, as in the 2s bands of N, O and F, is left out, so its count can be short.", "Energies are from the valence-band top, and states are counted down to −12 eV, or −17 for Bi 6s. A shell may have gaps between its marks, so its centre is a mean and needn't be a level. Weight in a distant band can pull a mark far out, and the centre too.", "The shares of the highest filled and the lowest empty state are means over any states that are degenerate with them. Those within 0.3 eV can differ, since a flatter band nearby can outweigh that state.", "The rest of the states lies in shells that aren't named, such as most elements' outer s, or in no orbital, as between the atoms. Most metals' empty p shells aren't projected on, so their neighbours' counts and shares take in part of that weight.", "The d shell of Sc is wide enough to take in part of the neighbours' states, so its weight in the filled states can be too high.", "These states are calculated without spin–orbit coupling, which would split Bi 6p.", "The remaining notes are on the crystal's structure and ground state.", "A crystal with this formula and space group has been made, but this one began from another, predicted structure, and needn't have the same arrangement of atoms.", "A real form can lie above another if it is made at high pressure or temperature. DFT can also misrank two forms, as r²SCAN puts rutile above anatase, and hcp Co above bcc.", "With spin–orbit coupling a gap in r²SCAN is usually too narrow, so it needn't be nearer the real one than the gap without."], "values": {"filled_shells": {"Bi 6s": {"electrons_per_atom": 1.8, "centre_eV": -8.11, "lower_mark_eV": -9.8, "upper_mark_eV": -0.4}, "Bi 6p": {"electrons_per_atom": 1.3, "centre_eV": -3.77, "lower_mark_eV": -4.8, "upper_mark_eV": -2.0}, "Sc 3d": {"electrons_per_atom": 1.2, "centre_eV": -3.07, "lower_mark_eV": -5.5, "upper_mark_eV": -1.2}, "O 2p": {"electrons_per_atom": 5.0, "centre_eV": -2.49, "lower_mark_eV": -4.4, "upper_mark_eV": -0.9}}, "shares_within_0.3_eV_of_the_valence_band_top_percent": {"O 2p": 75, "Bi 6s": 18, "Sc 3d": 3, "Bi 6p": 2, "the rest": 2}, "shares_within_0.3_eV_of_the_conduction_band_bottom_percent": {"Bi 6p": 54, "Sc 3d": 20, "O 2p": 13, "Bi 6s": 1, "the rest": 12}, "shares_of_the_highest_filled_state_percent": {"O 2p": 74, "Bi 6s": 19, "Sc 3d": 3, "Bi 6p": 2, "the rest": 2}, "shares_of_the_lowest_empty_state_percent": {"Bi 6p": 53, "Sc 3d": 20, "O 2p": 10, "the rest": 17}}, "structure": {"cell": {"a": 5.866, "b": 8.035, "c": 5.549}, "sites": [["Bi", "4c", 0.0402, 0.25, 0.4898], ["Sc", "4a", 0, 0, 0], ["O", "4c", 0.4644, 0.25, 0.6166], ["O", "8d", 0.1907, 0.555, 0.6822]], "relaxed_in": "r²SCAN", "starting_structure": "a calculated one from the Alexandria database"}, "ground_state": {"method": "r²SCAN", "program": "our DFT code", "energy_above_hull_meV_per_atom": 36, "magnetic_order": "none"}, "notes_on_the_results": {"notes": ["The remaining notes are on the crystal's structure and ground state.", "Another structure of this formula, one from the Materials Project in space group C2/c, lies 11 meV per atom below the crystal.", "Without spin–orbit coupling, a wide gap in r²SCAN of an oxide of Bi is typically within about 10% of the measured edge of absorption."]}, "run_times": {"this_property": ["Our DFT code, r²SCAN single point with density of states (20 atoms, 75 k-points, 700-point k-mesh for the density of states): 30 s on 16 vCPUs (AMD EPYC)."]}}